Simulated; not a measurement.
{"formula": "YAl3(BO3)4", "space_group": "R32", "property": "relaxed structure and ground state", "method": {"name": "r²SCAN+rVV10", "program": "dft", "in_general": "The crystal is relaxed with density functional theory in a plane-wave PAW code, using r²SCAN+rVV10, with spin. That is r²SCAN, a meta-GGA functional, with the nonlocal rVV10 term for dispersion forces. DFT starts from a learned potential's guess (PET-MAD or PET-OMat) where that lies near the starting structure, and from the starting structure too where the guess goes far. A few collinear magnetic orders are tried wherever a moment survives, and the relaxation keeps the starting symmetry unless such an order lowers it. All this is at 0 K, for perfectly ordered crystals, without zero-point energy, spin–orbit coupling or a Hubbard U."}, "structure": {"cell": {"a": 9.276, "c": 7.194}, "sites": [["Y", "3a", 0, 0, 0], ["Al", "9d", 0.4441, 0, 0], ["B", "3b", 0, 0, 0.5], ["B", "9e", 0.5572, 0, 0.5], ["O", "9e", 0.1489, 0, 0.5], ["O", "9e", 0.4087, 0, 0.5], ["O", "18f", 0.0334, 0.8162, 0.188]], "relaxed_in": "r²SCAN+rVV10", "starting_structure": "a calculated one from the Materials Project", "before_relaxation": {"space_group": "R32", "cell": {"a": 9.365, "c": 7.312}, "sites": [["Y", "3a", 0, 0, 0], ["Al", "9d", 0.4448, 0, 0], ["B", "3b", 0, 0, 0.5], ["B", "9e", 0.5565, 0, 0.5], ["O", "9e", 0.1486, 0, 0.5], ["O", "9e", 0.4082, 0, 0.5], ["O", "18f", 0.0324, 0.8159, 0.1882]]}}, "values": {"volume_Å3_per_atom": 8.93, "density_g_per_cm3": 3.76, "formation_energy_eV_per_atom": -3.134, "cohesive_energy_eV_per_atom": 6.88, "band_gap_eV": 6.08, "least_direct_gap_eV": 6.15, "magnetic_order": "none"}, "notes_on_the_results": {"notes": ["Relaxed YAl₃(BO₃)₄: space group R32, 20 atoms in the primitive cell, 8.93 Å³ per atom, 3.76 g/cm³", "Neighbours: Y has 6 O at 2.31 Å [distorted YO₆ trigonal prism; 6 more O at 3.05 Å]. Al has 6 O (2 at 1.86, 2 at 1.91 and 2 at 1.92 Å) [AlO₆ octahedron, angles 78 to 98°]. B1 and B2 have 3 O at 1.37 to 1.38 Å. O1 and O2 have 1 B at 1.38 Å and 2 Al at 1.91 to 1.92 Å. O3 has 1 B at 1.37 Å, 1 Al at 1.86 Å (B–O–Al 134°) and 1 Y at 2.31 Å. The shortest Al–Al distance is 2.99 Å and Y–Al 3.63 Å.", "Formation energy: −3.134 eV per atom, from hcp Y (space group P6_3/mmc, ferromagnetic in r²SCAN+rVV10, unlike the real metal; the moments lower it by about 40 meV per atom), fcc Al (space group Fm-3m), α-rhombohedral B (space group R-3m) and O₂ molecules.", "Magnetism: no moments survive from a start with parallel spins.", "Band gap (r²SCAN+rVV10): 6.08 eV, indirect, from the zone-boundary point k = (0, 1, 0.5) to a point near k = (0.03, 0, 0.56). The least direct gap is 6.15 eV, at a point near k = (0.19, 0.05, 0.57). Here k is in the reciprocal axes of the conventional cell."]}, "run_times": {"this_calculation": ["r²SCAN+rVV10 single point, 2 runs (20 atoms): 12 s (208 k-points) and 23 s (4×4×4 k-mesh, spin-polarised) on 4 vCPUs (AMD EPYC).", "r²SCAN+rVV10 relaxation (20 atoms, 4×4×4 k-mesh, 5 steps): 26 s on 16 vCPUs (AMD EPYC).", "r²SCAN+rVV10 single point with band energies, 2 runs (20 atoms, 4×4×4 k-mesh): 6 s (bands at 64 k-points) and 8 s (bands at 46 k-points) on 16 vCPUs (AMD EPYC).", "r²SCAN+rVV10 single point with band energies (20 atoms, 4×4×4 k-mesh, bands at 12 k-points): 11 s on 4 vCPUs (AMD EPYC).", "Together these used 14 vCPU-minutes."]}}